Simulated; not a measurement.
{"formula": "CaBiO(CO3)F", "space_group": "Pcca", "property": "point defect", "of": {"defect": "F on O's site", "site": ["O", "4d", 0.25, 0, 0.0027]}, "method": {"name": "HSE06 supercell at one k-point, with the atoms held where r²SCAN left them after a search in PBEsol, and corrected for its size", "program": "VASP 6.6.1, with our DFT code for the band gap and the permittivities, and pydefect 0.10.1 for the correction"}, "notes": ["Only the nearest neighbours are listed, so longer bonds may be left out.", "In such a compound of Bi, HSE06's gap may be too wide as well as too narrow, and the levels' depths err with it.", "The remaining notes are on the crystal's structure and ground state.", "With spin–orbit coupling a gap in r²SCAN is usually too narrow, so it needn't be nearer the real one than the gap without."], "caution": "Some of these results are doubtful; see the notes after them.", "structure": {"cell": {"a": 5.354, "b": 13.591, "c": 5.359}, "sites": [["Ca", "4c", 0, 0.4006, 0.25], ["Bi", "4c", 0, 0.0945, 0.25], ["C", "4c", 0, 0.7439, 0.25], ["O", "4c", 0, 0.8406, 0.25], ["O", "4d", 0.25, 0, 0.0027], ["O", "8f", 0.1482, 0.3007, 0.8973], ["F", "4e", 0.25, 0.5, 0.0125]], "relaxed_in": "r²SCAN", "starting_structure": "a measured one from the Crystallography Open Database"}, "values": {"host_band_gap_eV": 4.04, "stable_charges": [1, -1], "transition_levels": [{"charges": "+1/-1", "above_valence_band_eV": 3.7, "below_conduction_band_eV": 0.33}]}, "ground_state": {"method": "r²SCAN", "program": "our DFT code", "energy_above_hull_meV_per_atom": 0, "magnetic_order": "none"}, "notes_on_the_results": {"notes": ["The perfect crystal gains by a distortion that a defect or a carrier set off in another calculation, so it is probably unstable at 0 K, and these numbers are for the undistorted form.", "Charges from +1 to −1 were calculated, in a supercell of 128 atoms whose images lie 10.7 Å apart. There, at one mean-value k-point, away from Γ, VASP relaxed 13 defect structures with PBEsol, and then, with r²SCAN, the best at each charge that the defect held. A relaxation stops, often at its first step in the second functional, once it is predicted to gain under 4 meV more in the first or 8 meV in the second, and that gain is counted. One that runs out of steps may have up to 50 meV left. The size correction (after Kumagai and Oba) uses a static permittivity taken as 11 to over 200 by axis. In our DFT code's perturbation theory with r²SCAN a polar vibration is imaginary, at 50i cm⁻¹, so the crystal has no static permittivity of its own, and that vibration is taken as real and very soft. Of two sites it is on the one that is lowest at a charge of +1, by 0.97 eV in PBEsol. Its other charges were started only there, and on another site its levels may differ.", "VASP then ran HSE06 on two of the defect's structures and on the perfect cell, with the atoms held. Those are the states that were stable in r²SCAN or might become so, and the hybrid hasn't tested any other charge. The valence-band top is the perfect cell's highest level, moved by r²SCAN's step from its k-point to the true top, and the gap of 4.0 eV is HSE06's by our DFT code. These values leave out spin–orbit coupling, which narrows the ground state's gap by 0.42 eV.", "As the Fermi level rises through the gap, the defect's charge goes from +1 to −1. (+1/−1) lies 3.70 eV above the valence-band top and 0.33 eV below the conduction-band bottom. It takes more than one electron at once (negative U), and there the charge 0 lies 0.33 eV higher by a hydrogen-like estimate.", "Counting from the valence-band top, the study from r²SCAN's energies, in the same gap, has (+1/−1) at 3.82 eV.", "At a charge of +1, it has 4 Bi at 2.40 to 2.48 Å and 6 O at 2.62 to 2.91 Å, where O had 4 Bi at 2.29 Å and 6 O at 2.68 to 2.88 Å. At a charge of −1, it has 2 Bi at 2.24 Å and 6 O at 2.58 to 2.88 Å, where O had 4 Bi at 2.29 Å and 4 O at 2.68 Å (of which 2 Bi are now 2.73 to 2.94 Å away), and lies 1.1 Å off the site.", "It didn't settle on every site, so a lower one may have been missed. At a charge of −1 the extra electrons spread widely from each of the search's usual starting structures that settled in PBEsol, whose conduction band lies too low. So four distorted starting structures were relaxed again at a k-point where that band lies 0.66 eV higher. The lowest structure that kept those electrons localised was relaxed in r²SCAN at the usual k-point, and kept them there too.", "The remaining notes are on the crystal's structure and ground state.", "Without spin–orbit coupling, a wide gap in r²SCAN of an oxide of Bi is typically within about 10% of the measured edge of absorption."], "on_the_method": {"known_error": "This sort of defect wasn't checked systematically, but donors' levels deeper than 0.1 eV were 0.3 eV from measured ones on average, and anion vacancies' 0.5 eV."}}, "run_times": {"this_property": ["Our DFT code, r²SCAN single point (32 atoms, 36 k-points): 18 s on 4 vCPUs (AMD EPYC).", "Our DFT code, r²SCAN single point (32 atoms, 100 k-points): 11 s on 16 vCPUs (AMD EPYC).", "Our DFT code, HSE06 single point with band energies (32 atoms, 36 k-points, bands at 1 k-point): 4.5 min on 16 vCPUs (AMD EPYC).", "Our DFT code, r²SCAN single point with band energies (32 atoms, 64 k-points, bands at 4 k-points): 11 s on 16 vCPUs (AMD EPYC).", "Our DFT code, r²SCAN DFPT Γ-point phonons, permittivity and Born charges with their ground state (32 atoms, 36 k-points, further k-points of its own for the field's response): 2.8 min on 16 vCPUs (AMD EPYC).", "pydefect, finite-size charge corrections, 14 runs: 4 to 7 s each on 4 vCPUs, summing to 73 s.", "Its runs, timed or not, include those on the perfect crystal, and the semilocal search for the defect's structures."]}}